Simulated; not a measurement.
{"formula": "Ga4SbAs3", "space_group": "P-43m", "property": "point defect", "of": {"defect": "Ga vacancy"}, "method": {"name": "HSE06 supercell at one k-point, with the atoms relaxed from where r²SCAN+rVV10 left them after a search in PBEsol, and corrected for its size, with r²SCAN+rVV10's changes of energy in a larger supercell of 96 atoms", "program": "VASP 6.6.1, with our DFT code for the band gap and the permittivities, our DFT code for the step to the valence-band top and the gap's change on relaxing, and pydefect 0.10.1 for the correction", "known_error": "This sort of defect wasn't checked systematically, but donors' levels deeper than 0.1 eV were 0.3 eV from measured ones on average, and anion vacancies' 0.5 eV; those tests had no larger supercell and no relaxation in the hybrid. Any check of this hybrid's levels against measurement, here or in the notes, used r²SCAN's step from the supercell's highest filled level to the valence-band top. None was repeated with the hybrid's own step, which is used here. That step is calculated in our DFT code, and is taken to be the same in VASP."}, "notes": ["Charges from +3 to −3 were calculated, in a supercell of 48 atoms whose images lie 10.0 Å apart. There, at one mean-value k-point, away from Γ, VASP relaxed 43 defect structures with PBEsol, and then, with r²SCAN+rVV10, the best at each charge that the defect held. A relaxation stops, often at its first step in the second functional, once it is predicted to gain under 4 meV more in the first or 8 meV in the second, and that gain is counted. One that runs out of steps may have up to 50 meV left. The size correction (after Kumagai and Oba) uses a static permittivity of 13.4, from our DFT code's perturbation theory with r²SCAN. That functional gives this crystal a direct gap of only 0.49 eV, so the permittivity is a rough one, from a coarse k-mesh that avoids the points of high symmetry.", "The remaining notes are on the crystal's structure and ground state.", "With spin–orbit coupling a gap in r²SCAN+rVV10 is usually too narrow, so it needn't be nearer the real one than the gap without."], "caution": "Some of these results are doubtful; see the notes after them.", "structure": {"cell": {"a": 5.764}, "sites": [["Ga", "4e", 0.2584, 0.2584, 0.2584], ["Sb", "1a", 0, 0, 0], ["As", "3c", 0, 0.5, 0.5]], "relaxed_in": "r²SCAN+rVV10", "starting_structure": "an ordered model of a disordered alloy, made by putting other elements into a structure from the Materials Project or the Crystallography Open Database and relaxing it with the learned potential PET-OMat"}, "values": {"host_band_gap_eV": 0.86, "stable_charges": null, "transition_levels": [{"charges": "+3/+2", "above_valence_band_eV": null, "below_conduction_band_eV": null}, {"charges": "+2/-1", "above_valence_band_eV": null, "below_conduction_band_eV": null}, {"charges": "-1/-2", "above_valence_band_eV": null, "below_conduction_band_eV": null}, {"charges": "-2/-3", "above_valence_band_eV": 0.84, "below_conduction_band_eV": 0.02}]}, "ground_state": {"method": "r²SCAN+rVV10", "program": "our DFT code", "energy_above_hull_meV_per_atom": 29, "magnetic_order": "none"}, "notes_on_the_results": {"notes": ["VASP then relaxed the perfect cell and seven of the defect's structures in HSE06, on the same lattice but without dispersion forces. The perfect cell's atoms moved by up to 0.01 Å, which gained 0.00 eV, and the defect's structures were given the same moves beforehand. The valence-band top is the perfect cell's highest level, moved by HSE06's own step from its k-point to the true top. The gap of 0.86 eV is HSE06's by our DFT code on r²SCAN's structure, plus the 0.03 eV by which relaxing widened it in the crystal's own cell. These values leave out spin–orbit coupling, which narrows the ground state's gap by 0.14 eV. The step from the perfect cell's highest filled level to the valence-band top is 0.74 eV, by two HSE06 runs in our DFT code: the relaxed perfect supercell at its one k-point, and the crystal's own cell on a k-mesh, with its atoms given that part of the supercell's moves which keeps the crystal's symmetry. Having only one k-point shifts that level, usually downwards through the exact exchange, and counting the step from it cancels that error.", "The study in r²SCAN has these doubts. The closed shell at a charge of +1 came out unstable beside a stable open one, from whose structure it wasn't started. So a lower form or spin of it may have been missed, and its energy and levels aren't settled. That charge may be the lowest in mid-gap, so the energy there isn't settled. The hybrid started only from its structures, so a level beside a charge of +1 isn't settled here either.", "A hybrid can put a charge's structures and spins in another order than r²SCAN+rVV10 does, and tends to favour bonds between anions. So any other one that r²SCAN+rVV10 had relaxed was to be repeated too, if by r²SCAN+rVV10's differences of energy it would come within 0.5 eV of being stable in HSE06, or within 0.8 eV where it has more such bonds than r²SCAN+rVV10's choice. That added five relaxations, at a charge of +1, 0 and −1, but none of them changes the stable states. These states were compared only in the first supercell.", "With r²SCAN+rVV10, VASP also relaxed the states that are stable or nearly so in a larger supercell, of 96 atoms whose images lie 14.1 Å apart, and corrected them likewise. That changed their energies by −0.12 eV at +3, −0.32 eV at +2, +0.08 eV at +1, −0.16 eV at −2 and −0.19 eV at −3. HSE06 wasn't run in that cell, and its energies at those charges are given the same changes.", "Not every state passed its checks in the larger supercell: at a charge of 0, a carrier spread further into the band's own states there; at a charge of −1, a filled level lies too near an empty one there to be sure that it holds its electrons. So that cell gives no settled energy at a charge of 0 or −1. Any figure for those charges is only rough, and takes its change from the nearest states that passed, as +0.08 eV at 0 and −0.16 eV at −1. That leaves the list of stable charges and the levels (+3/+2), (+2/−1) and (−1/−2) unsettled.", "As the Fermi level rises through the gap, the defect's charge seems to go from +3 to +2, then −1, then −2, then −3. (+3/+2) isn't settled, and came out 0.16 eV above the valence-band top and 0.70 eV below the conduction-band bottom. (+2/−1) isn't settled, and came out 0.22 eV above the valence-band top and 0.64 eV below the conduction-band bottom. It takes more than one electron at once, but the energy at a charge of 0 isn't settled, so a negative U isn't shown. (−1/−2) isn't settled, and came out 0.49 eV above the valence-band top and 0.37 eV below the conduction-band bottom. (−2/−3) lies 0.84 eV above the valence-band top and 0.02 eV below the conduction-band bottom.", "Counting from the valence-band top, the study from r²SCAN+rVV10's energies, in HSE06's gap of 0.83 eV on r²SCAN's structure, has (+2/−1) at 0.05 eV; (−1/−2) at 0.45 eV; (−2/−3) at 0.79 eV. Not all of that study's levels are settled.", "At a charge of −3, its 3 nearest As (at first 2.47 Å away) move about 0.2 Å inwards, and its nearest Sb (at first 2.58 Å away) moves about 0.45 Å inwards. At a charge of −2, with one unpaired electron and 38% of the atoms' spin on one Sb, its 3 nearest As (at first 2.47 Å away) move about 0.25 Å inwards, and its nearest Sb (at first 2.58 Å away) moves about 0.5 Å inwards. At a charge of −1, its 3 nearest As (at first 2.47 Å away) move about 0.2 Å inwards, and its nearest Sb (at first 2.58 Å away) moves about 0.7 Å inwards. At a charge of +2, with one unpaired electron and 38% of the atoms' spin on one Ga, one Sb atom nearby moves 2.1 Å, into the empty site, and then has 3 As at 2.66 Å. At a charge of +3, one Sb atom nearby moves 2.1 Å, into the empty site, and then has 3 As at 2.64 Å.", "At a charge of +1 it can rearrange, but the best such structure that was found seems to miss being stable by 0.01 eV (which isn't settled) where it comes nearest: one As atom nearby moves 2.3 Å, into the empty site, and then has 2 As at 2.48 Å and 1 Sb at 2.63 Å.", "The defect's own relaxation in HSE06 gained 0.01 eV at +3, 0.02 eV at +2, 0.01 eV at +1, 0.01 eV at 0, 0.01 eV at −1, 0.01 eV at −2 and 0.01 eV at −3.", "The following capture's numbers are only for information, and aren't settled, since its level isn't. At a charge of −2 the defect can capture a hole from the valence-band top, which frees 0.49 eV. The atoms then move, and give 0.17 eV to phonons, so the emission peaks at 0.32 eV. Of that relaxation, 0.03 eV is the correction for the cell's size, mostly for the ions' polarisation beyond it. The motion and its forces are only those within the cell. By the forces that set off that motion, the phonons' mean energy is 18 meV, and so the Huang–Rhys factor is 9.7. That makes the band 0.13 eV wide at half its height in the cold, and 0.23 eV at 300 K. The two states' parabolas cross 0.15 eV up, which is the classical barrier to capture without light. Any error in HSE06's gap passes into these energies.", "At a charge of −1 or above, the vacancy's holes can bond the anions around it in many ways. So further starting structures brought those anions together, or moved one towards the empty site. The most promising new structures, if any, were also relaxed in r²SCAN+rVV10, and count where it finds them clearly lower. A still lower one isn't ruled out. That near the valence-band top, and at so high a charge, (+3/+2) and (+2/−1) may not lie in the gap at all, given the error of the correction for the cell's size. That near the conduction-band bottom, and at so high a charge, (−2/−3) may not lie in the gap at all, given the error of the correction for the cell's size.", "At a charge of +2 and +3 it has in effect become Sb on Ga's site beside a vacancy of Sb. No barrier to that change was calculated, so a plain vacancy may persist, with other levels. Only the nearest neighbours are listed, so longer bonds may be left out.", "The remaining notes are on the crystal's structure and ground state.", "In r²SCAN+rVV10, a gap as narrow as this crystal's is often half the real one, or less."]}, "run_times": {"this_property": ["Our DFT code, r²SCAN single point, 2 runs (8 atoms): 6 s (54 k-points) and 8 s (256 k-points) on 4 vCPUs (AMD EPYC).", "Our DFT code, r²SCAN single point with band energies, 3 runs (8 atoms): from 4 s (5×5×5 k-mesh, bands at 4 k-points) to 14 s (128 k-points, bands at 48 k-points) on 4 vCPUs (AMD EPYC), summing to 25 s.", "Our DFT code, HSE06 single point with band energies (8 atoms, 5×5×5 k-mesh, bands at 1 k-point): 26 s on 16 vCPUs (AMD EPYC).", "Our DFT code, r²SCAN DFPT permittivity and Born charges with their ground state (8 atoms, 54 k-points): 3.7 min on 4 vCPUs (Intel Xeon Platinum 8259CL).", "Our DFT code, r²SCAN DFPT Γ-point phonons with their ground state (8 atoms, 54 k-points): 6.3 min on 4 vCPUs (AMD EPYC 9R45).", "pydefect, finite-size charge corrections, 65 runs: 2 to 3 s each on 4 vCPUs, summing to 2.5 min.", "Our DFT code, HSE06 single point of the perfect supercell for the step to the valence-band top (48 atoms, 1 k-point): 29 s on 16 vCPUs (Intel Xeon).", "Our DFT code, HSE06 single point with band edges, on the relaxed atoms, for the step to the valence-band top (8 atoms, 125 k-points): 22 s on 16 vCPUs (Intel Xeon).", "Our DFT code, HSE06 single point with band edges for the step to the valence-band top (8 atoms, 125 k-points): 10 s on 16 vCPUs (Intel Xeon).", "Its runs, timed or not, include those on the perfect crystal, and the semilocal search for the defect's structures."]}}